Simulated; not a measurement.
{"property": "binding of a point defect to a dislocation", "host": "GaSb", "host_structure": "zinc-blende", "dislocation": "30° Shockley partial", "burgers_vector": "1/6⟨112⟩, 2.50 Å long", "line": "⟨110⟩", "glide_plane": "{111}", "core": "Ga core", "form": "glide set, with its core atoms paired along the line", "defect": "Fe in place of Ga", "series": ["Substitutes for Ga, and its vacancy, at the 30° Shockley partial (Ga core) in GaSb, by defect", "Fe in place of Ga at the dislocations of GaSb, by dislocation"], "definition": "The defect's energy in the perfect crystal less that at its best place found at the core, each over the same cell without it, so that a positive value means attraction. The defect is defined by the atoms added and removed, and may take any shape. The main value has the Fermi level at the middle of each method's own gap, and on each side the charge that HSE06 makes stable there, among those found. The cores' own bands keep their filling.", "cell": "A periodic cell of 576 atoms, 17.3 Å long along the line, has two straight dislocations of opposite sign, joined by a ribbon of intrinsic stacking fault. Each lies 21 Å from the nearest other, and the cell was strained to cancel its mean stress, except along the line. The two cores are chemically unlike, and can carry opposite charges, which shifts each one's electrostatic potential. One dislocation takes the defect.", "method": "Plane-wave PAW DFT in our DFT code, at 0 K, with no vibrations or spin–orbit coupling. Every run has a cutoff of 330 eV (the middle of its fade, and below the program's default for many elements), with our DFT code's larger frozen core for Sb, and Gaussian smearing of 0.01 eV. r²SCAN relaxed the structures, at its own lattice. The values in HSE06 and a dielectric-dependent r²SCAN hybrid (6.4% exact exchange, which is 1/ε∞ in r²SCAN) are single points on those. Each supercell's energy follows our DFT code's search for lower electronic states, magnetic ones included. The exceptions are these runs, which lacked the memory for it, and began from r²SCAN's moments, or had no spin where it had none: HSE06 in the perfect crystal, at the charge 0. Of those, each open shell was also run with its total moment 2 μB higher, and where possible lower, and takes the lowest energy. The reference is a perfect supercell of 576 atoms with the same length along the line. Forces are under 0.02 eV/Å, at the k-point (¼, ¼, ¼). Charged cells have Kumagai and Oba's correction, with r²SCAN's static permittivity (a mean of 16.8), and the two cells are aligned by the potential at the atoms farthest from the cores. A charge counts only where our own test finds its carriers bound to the defect, and not spread through the cell or along a core. A carrier that only a hybrid's own relaxation would trap is missed.", "search": "At the core the learned potential PET-OMat made 62 relaxations, from unlike sites and from random leaps. At each charge of the main search another learned potential relaxed 42 starts. DFT relaxed 15 structures: the lowest of those and some sites picked for their strain or bonding, and at other charges its own lowest and some with a bond opened. The perfect crystal was searched likewise, with 6 in DFT.", "known_errors": "This kind of calculation missed its small check against measurements. In Si, r²SCAN binds neutral O 44% and neutral B 90% more strongly than measured, and neutral Au 53% more weakly, though measurements average over sites. A weaker check of sites, mostly against images of nitride alloys, passed with 9 of 10: in eight cases in GaN, AlN and diamond (four from one experiment) r²SCAN puts the solute on the observed side of the core, as its size alone would, and in GaN it picks the dislocation that gathers more Al, but not the one that gathers more Mg. Binding energies in other hosts, and the charge levels, are unchecked. In 15 repeats, a cell with 1.8 times the atoms changed r²SCAN's binding by 0.025 eV (3%) on average, and by up to 0.08 eV (20%) for a charged dopant in GaAs. In 5, a longer line changed it by 0.016 eV (1%) on average. In 29 random cases, two searches from different seeds, one twice as wide and neither with exchanges of atoms, gave main values within 0.05 eV in 25. For a vacancy and an interstitial in SiC they differed by 0.6 and 0.7 eV (19 and 66%). In 6 cases the energy at some charge differed by over 0.1 eV, so the other charges and the levels are less sure. On 67 bindings in 14 semiconductors, r²SCAN in VASP differed by 0.024 eV (2%) on average, and at most by 0.18 eV (43%), for Cu in InP. That leaves out five in which VASP ended in another spin state, and those in which it gave no value. In 58 tests of r²SCAN, PBEsol and RPBE on small cells, these settings gave forces within 0.5% of those at 600 eV with the default cores.", "doubts": ["A charged defect's binding here includes the electrostatic potential of a charged line, which depends on the distance to the other core, and in a real crystal on its screening.", "Some of these results are doubtful; see the notes after them."], "charge": {"at_the_core": -1, "in_the_perfect_crystal": -1}, "binding_energy_eV": {"r²SCAN": 0.14, "HSE06": 0.15, "dielectric-dependent r²SCAN hybrid": 0.15}, "agreement": "All find attraction. They span 0.01 eV, or 7% of their mean size.", "by_charge": {"+1": {"r²SCAN at the core": "4 Sb at 2.62–2.66 Å, 4.0 μB, but not stable while the clean core is neutral, so the core itself may hold these carriers", "r²SCAN in the perfect crystal": "leaves holes in a band"}, "0": {"r²SCAN at the core": "4 Sb at 2.63–2.67 Å, 3.0 μB", "r²SCAN in the perfect crystal": "4 Sb at 2.62 Å, 5.0 μB", "binding_eV": {"r²SCAN": 0.15}}, "−1": {"r²SCAN at the core": "4 Sb at 2.64–2.67 Å, 4.0 μB", "r²SCAN in the perfect crystal": "4 Sb at 2.61 Å, 4.0 μB", "binding_eV": {"r²SCAN": 0.14, "HSE06": 0.15}}}, "charge_levels": {"about": "Transitions between the charges that count, in eV above the perfect crystal's valence edge, so with no shallow, hydrogen-like ones. HSE06 has only the charges that r²SCAN makes stable, or nearly so, in or near its gap, at the core or in the crystal. The core's are given only within the window in which the clean core stays neutral, as judged by the clean array's bands and by opening a bond to trap two carriers.", "r²SCAN": {"crystal's_gap": 0.42, "in_the_perfect_crystal": {"0/−1": 0.12}, "window": [0.09, 0.36], "at_the_core": {"0/−1": 0.13}, "binding_eV_with_the_Fermi_level_at_the_window's_ends": [0.15, 0.14]}, "HSE06": {"crystal's_gap": 0.78, "in_the_perfect_crystal": "none found", "window": [0.1, 0.69], "at_the_core": {"0/−1": 0.15}, "binding_eV_with_the_Fermi_level_at_the_window's_ends": [0.22, 0.15]}}, "by_place": {"about": "r²SCAN's binding at each unlike place that it relaxed, with the charge 0 there and in the perfect crystal.", "columns": ["x from the core's middle (Å)", "y", "the clean site's volume (% over the crystal's)", "nearest atoms", "binding (eV)"], "rows": [[1.9, -3.1, 5.0, "4 Sb at 2.63–2.67 Å, with 3 μB, for 5 in the crystal", 0.15], [2.0, -3.2, 3.8, "4 Sb at 2.63–2.68 Å", 0.11], [-11.2, 11.0, 0.1, "4 Sb at 2.61–2.62 Å", 0.01, "between the dislocations"], [0.3, 0.6, -4.7, "1 Ga + 3 Sb at 2.54–2.64 Å, with 3 μB, for 5 in the crystal", -0.04], [-0.1, 0.6, -5.2, "1 Ga + 3 Sb at 2.55–2.63 Å, with 3 μB, for 5 in the crystal", -0.07], [-0.3, 0.5, -5.2, "2 Ga + 3 Sb at 2.51–3.04 Å, with 3 μB, for 5 in the crystal", -0.09]]}, "structures_in_r²SCAN": {"about": "Of the main states. Atoms are given in Å from the guest, with z along the line, and at the core y normal to {111}. The crystal's nearest neighbours are 2.66 Å apart. A Löwdin charge depends on its basis, and suits only a comparison of the two places.", "clean_core": {"period_ang": 8.67, "in_8.67_ang_of_line": {"rings_of_3_4_5_or_7_atoms": {"5": 3}, "atoms_without_their_four_usual_neighbours": {"Ga bonded to 1 Ga and 3 Sb": 2}}, "shortest_and_longest_bonds_ang": {"Ga–Sb": [2.61, 2.76], "Ga–Ga": [2.51, 2.51]}, "least_and_greatest_bond_angle_deg": [87, 130]}, "at_the_core": {"ang_from_the_core's_middle": 3.7, "side": "away from the extra half-plane (stretched)", "clean_site's_Voronoi_volume_percent_over_the_crystal's": 5.0, "clean_site's_neighbours": {"Sb": 4}, "electron's_potential_energy_at_the_clean_site_over_the_far_atoms'_eV": 0.03, "nearest_atoms": "4 Sb at 2.64–2.67 Å", "ang_off_its_site": 0.06, "host_atoms_that_moved_over_0.3_bonds": 0, "Lowdin_charge_e": 0.85, "moment_added_to_the_cell_muB": 4.0, "guest's_Hirshfeld_moment_muB": 3.34, "charge_correction_eV": 0.04, "atoms": ["Fe 0.00 0.00 0.00", "Sb 1.34 -0.91 2.09", "Sb 1.27 -0.99 -2.09", "Sb 0.24 2.57 0.58", "Sb -2.48 -0.85 -0.54", "Ga 1.53 3.48 -1.57", "Ga -3.84 -0.05 1.57", "Ga 0.14 -0.07 4.30", "Ga 0.11 -0.10 -4.31", "Ga 1.29 -3.57 2.06", "Ga 3.82 -0.12 -2.06", "Ga -2.53 -3.51 -0.40", "Ga 1.29 -3.62 -2.28", "Ga 3.87 -0.12 2.28", "Ga -1.88 3.73 1.75", "Sb -2.45 -0.85 3.83", "Sb 0.46 2.53 -3.86", "Ga 1.70 3.44 2.62", "Ga -3.86 -0.04 -2.73"]}, "in_the_perfect_crystal": {"nearest_atoms": "4 Sb at 2.61 Å", "ang_off_its_site": 0.01, "host_atoms_that_moved_over_0.3_bonds": 0, "Lowdin_charge_e": 0.85, "moment_added_to_the_cell_muB": 4.0, "guest's_Hirshfeld_moment_muB": 3.32, "charge_correction_eV": 0.04, "atoms": ["Fe 0.00 0.00 0.00", "Sb 1.23 -0.87 2.13", "Sb 1.23 -0.86 -2.13", "Sb -2.46 -0.87 0.01", "Sb 0.01 2.61 -0.01", "Ga -3.74 -0.01 -2.14", "Ga -1.23 3.54 2.14", "Ga 1.26 -3.50 -2.17", "Ga 3.73 -0.01 2.17", "Ga 0.03 -0.02 4.32", "Ga -3.75 -0.02 2.14", "Ga -2.52 -3.51 0.00", "Ga 0.03 -0.01 -4.32", "Ga 1.27 -3.51 2.19", "Ga 3.73 -0.01 -2.19", "Ga -1.23 3.55 -2.14", "Ga 2.47 3.55 0.00"]}}, "notes_on_the_results": {"doubts": ["Our DFT code warned of gap_may_close in HSE06 and the dielectric-dependent r²SCAN hybrid."]}, "run_times": ["r²SCAN relaxation of the host alone in the dipole's cell, with a search for lower electronic states, in our DFT code (576 atoms): 65 s on one H100.", "a search of a defect's sites and shapes, with the learned potential PET-OMat, 2 runs (576 atoms): 98 to 111 s each on 16 vCPUs (Intel Xeon).", "r²SCAN relaxation of the defect in the dipole's cell, with a search for lower electronic states, in our DFT code, 15 runs (576 atoms): 184 to 363 s each on one H100.", "relaxations with a learned potential, and not DFT, 6 runs (576 atoms): 4 to 8 s each on one shared H100.", "r²SCAN relaxation of the host after the guest has left, in the dipole's cell, with a search for lower electronic states, in our DFT code (576 atoms): 100 s on one H100.", "HSE06 single point of the defect in the dipole's cell, with a search for lower electronic states, in our DFT code, 3 runs (576 atoms): 779 to 885 s each on one H100.", "HSE06 single point of the host alone in the dipole's cell, with a search for lower electronic states, in our DFT code (576 atoms): 136 s on one H100.", "r²SCAN relaxation of carriers that the clean core traps, in the dipole's cell, with a search for lower electronic states, in our DFT code, 2 runs (576 atoms): 66 to 72 s each on one H100.", "HSE06 single point of carriers that the clean core traps, in the dipole's cell, with a search for lower electronic states, in our DFT code (576 atoms): 133 s on one H100.", "dielectric-dependent r²SCAN hybrid single point of the defect in the dipole's cell, with a search for lower electronic states, in our DFT code (576 atoms): 805 s on one H100.", "dielectric-dependent r²SCAN hybrid single point of the host alone in the dipole's cell, with a search for lower electronic states, in our DFT code (576 atoms): 178 s on one H100.", "r²SCAN relaxation of the host alone in the perfect supercell, with a search for lower electronic states, in our DFT code (576 atoms): 57 s on one H100.", "r²SCAN relaxation of the defect in the perfect supercell, with a search for lower electronic states, in our DFT code, 6 runs (576 atoms): 177 to 549 s each on one H100.", "HSE06 single point of the defect in the perfect supercell, with a search for lower electronic states, in our DFT code, which lacked memory, which ended unfinished: 2,263 s on 32 vCPUs (AMD EPYC).", "HSE06 single point of the defect in the perfect supercell, with no search for lower electronic states, in our DFT code (576 atoms): 109 s on one H100.", "HSE06 single point of the defect in the perfect supercell, at another total spin and with no search for lower electronic states, in our DFT code, 2 runs (576 atoms): 110 to 269 s each on one H100.", "HSE06 single point of the host alone in the perfect supercell, with a search for lower electronic states, in our DFT code (576 atoms): 136 s on one H100.", "HSE06 single point of the defect in the perfect supercell, with a search for lower electronic states, in our DFT code (576 atoms): 1,030 s on one H100.", "dielectric-dependent r²SCAN hybrid single point of the defect in the perfect supercell, with a search for lower electronic states, in our DFT code (576 atoms): 667 s on one H100.", "dielectric-dependent r²SCAN hybrid single point of the host alone in the perfect supercell, with a search for lower electronic states, in our DFT code (576 atoms): 161 s on one H100."]}